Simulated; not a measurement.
{"formula": "CaRu2GeN", "space_group": "Cmcm", "property": "Bader charges", "method": {"name": "r²SCAN, with Bader's analysis of the density", "program": "our DFT code", "known_error": "In our tests on over 100 crystals, our DFT code's and VASP's mean charges of an element differed by 0.01 e in the median, and by about 0.3 e at most, in perchlorates, where our DFT code's match a calculation with all the electrons."}, "notes": ["A Bader charge is not an oxidation state: in a salt it's usually smaller, and in an alloy it also counts how the atoms share the space.", "Our own script averages the atoms' charges, and gives any maximum of the density on a bond between two like atoms of a non-metal or metalloid to those atoms.", "Electrons between the atoms, as in an electride, count as an atom's unless the density has a maximum there."], "structure": {"cell": {"a": 3.788, "b": 11.19, "c": 7.279}, "sites": [["Ca", "4c", 0, 0.4571, 0.25], ["Ru", "8f", 0, 0.1604, 0.0516], ["Ge", "4c", 0, 0.7323, 0.25], ["N", "4a", 0, 0, 0]], "relaxed_in": "r²SCAN", "starting_structure": "a calculated one, made by putting other elements into a structure from the Materials Project or the Crystallography Open Database and relaxing it with the learned potential PET-OMat"}, "values": {"mean_charges_e": {"Ca": 1.44, "Ru": -0.07, "Ge": -0.09, "N": -1.22}, "mean_basin_volumes_Å3": {"Ca": 12.5, "Ru": 17.8, "Ge": 16.1, "N": 12.9}}, "ground_state": {"method": "r²SCAN", "program": "our DFT code", "energy_above_hull_meV_per_atom": 0, "magnetic_order": "none"}, "run_times": {"this_property": ["Our DFT code, r²SCAN single point with Bader charges (10 atoms, 600 k-points): 38 s on 4 vCPUs (AMD EPYC)."]}}